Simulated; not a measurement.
{"formula": "EuUO4", "space_group": "R-3m", "property": "magnetic ordering temperature, exchange couplings and magnons", "method": {"name": "r²SCAN+U (U = 5.4 eV on Eu) linear response, with a classical Monte Carlo", "program": "The DFT code and UppASD 6.0.2", "known_error": "Our tests had too few crystals with such spins to give its error."}, "notes": ["The spins are turned slightly, with all the electrons free to relax, and the energy is mapped on E = −Σ J e·e over pairs of unit vectors, so a positive J favours parallel spins.", "The response is on a k-mesh of 1,183 points, with 72 empty bands and a smearing of 0.1 eV.", "The Curie–Weiss temperature is much rougher than an ordering temperature, and can have the wrong sign where couplings compete.", "The remaining notes are on the crystal's structure and ground state.", "r²SCAN can make the volume of a compound of divalent Eu 5% too small. It also binds trivalent Eu too weakly, by about 0.6 eV for each Eu atom beyond its usual error, in our test against measurement.", "A partly filled 5f shell has several states in r²SCAN, and a calculation can end in one that is up to 0.1 eV per atom above the lowest, with another gap and another ranking of the magnetic orders.", "The ground state's moments on uranium are the spins alone, without the orbital moments that spin–orbit coupling brings. The real moments on uranium, and their order, may be quite different, or they may vanish.", "r²SCAN can give a metal moments that are too large, or that the real one lacks, and can choose the wrong order."], "caution": "Some of these results are doubtful; see the notes after them.", "values": {"curie_temperature_K": null}, "structure": {"cell": {"a": 3.894, "c": 18.17}, "sites": [["Eu", "3a", 0, 0, 0], ["U", "3b", 0, 0, 0.5], ["O", "6c", 0, 0, 0.1347], ["O", "6c", 0, 0, 0.3859]], "relaxed_in": "r²SCAN", "starting_structure": "a calculated one from the Alexandria database"}, "ground_state": {"method": "r²SCAN", "program": "dft", "energy_above_hull_meV_per_atom": 0, "magnetic_order": "ferromagnetic"}, "notes_on_the_results": {"notes": ["None of the figures below is given as a value, since its Eu has the moment of the trivalent ion, whose real orbital moment cancels its spin, so that the real crystal may lack the model's spins on Eu.", "Because of the f moments of U, none of the figures below is given as a value.", "An oxide or a halide without a gap is often a false metal, whose couplings can be far from the real crystal's.", "In this calculation it is a metal. Its spins are Eu 7.00 μB, with what they induce around them. The moment on U (0.69 μB) counts as induced, and not as a spin. Spin–orbit coupling is left out, and the functional describes the f moments of U badly, so what follows may be far from the truth.", "The chief couplings in meV, each with the first atom's number of such neighbours: Eu–Eu +0.52 (2 at 3.89 Å), +0.23 (4 at 3.89 Å), +0.17 (2 at 6.46 Å), +0.13 (4 at 6.46 Å), +0.08 (6 at 6.74 Å), +0.14 (4 at 7.54 Å), +0.08 (2 at 7.54 Å), +0.07 (6 at 7.79 Å), +0.04 (12 at 8.49 Å).", "All of one atom's couplings add up to: Eu +5.42 meV. The model fades them out between 7 and 14 Å, and each sum is of the faded ones, though the chief couplings are given whole. Pairs that the crystal's symmetry relates have different couplings in this order, which no Heisenberg model on a rigid lattice would give. One cause may be that the order strains the cell, so that the pairs' lengths differ from those listed by up to 0.08 Å. The couplings are therefore averaged for all but the magnons, and then add up to: Eu +5.43 meV.", "In the model this order is stable against every small turn, so no spiral, canting or other order lies lower.", "In a classical Monte Carlo (UppASD) it orders at 19 K, against 21 K in mean field. The Curie–Weiss temperature is +21 K.", "Magnons, by UppASD's linear spin-wave theory without anisotropy: their band is 1.9 meV wide, and the stiffness D of ħω = Dq² is 12 meV Å², the geometric mean of three principal values that run from 9.1 to 13. That is an exchange stiffness A of 0.41 pJ/m. The higher magnons would be broadened by the electrons' spin flips.", "The remaining notes are on the crystal's structure and ground state.", "Its Eu has a moment of about 6 μB, which marks it as trivalent, or nearly so. The real trivalent ion has no moment in its ground state, since its orbital moment, which is left out here, cancels its spin. r²SCAN also puts its one empty majority-spin 4f level at or just above the Fermi level, which closes any real gap or makes it far too narrow.", "A distortion to a lower symmetry strains the crystal by up to 1.1% and shifts atoms by up to 0.02 Å, which is averaged out in the structure that is given.", "r²SCAN puts europium's filled 4f states too high, which often closes a gap, and then makes its magnetic order unreliable. In that functional the crystal's electrons nearly fill whole bands, so the real one may well be a semiconductor. r²SCAN puts the filled 5f levels of uranium too high and the empty ones too low, which can close a gap, and then makes its magnetic order unreliable. Such salts are usually insulators, so the real crystal may well have a gap."]}, "run_times": {"this_property": ["r²SCAN+U single point (6 atoms, 192 k-points, spin-polarised, light settings): 46 s on 4 vCPUs (Intel Xeon).", "r²SCAN+U single point with exchange couplings (6 atoms, 1,183 k-points, spin-polarised): 18 min on 16 vCPUs (Intel Xeon).", "UppASD, classical Heisenberg Monte Carlo temperature scan with the model's ground state and spin waves (1 spin and 77 couplings per cell, supercells of some thousands of spins): 25 s on 16 vCPUs (AMD EPYC).", "Together these used 4.9 vCPU-hours."]}}